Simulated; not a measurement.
{"formula": "Cu2Mn3V(PO4)6", "space_group": "P1", "property": "band gap", "method": {"name": "HSE06, without phonons or spin–orbit coupling", "program": "dft", "known_error": "In our tests on 44 magnetic insulators of 3d metals, HSE06 missed the measured gap, mostly an edge of absorption, by 0.7 eV on average, and was usually too wide."}, "notes": ["The least direct gap is taken within one spin.", "HSE06 can hold up moments and open a false gap in a compound that is really a metal, as many with one d electron or a mixed valence are.", "Coordinates of k are in the reciprocal axes of the conventional cell.", "The remaining notes are on the crystal's structure and ground state.", "r²SCAN binds monovalent Cu in oxides too weakly against divalent Cu and the metal, by about 0.1 eV for each Cu atom in our test against measurement. So it makes Cu₂O unstable against CuO and Cu, though the real one is stable.", "r²SCAN+U can choose the wrong magnetic order, or give one to a crystal that really has none.", "With a U, an order of the d orbitals can distort a crystal far more than it really does."], "caution": "The crystal's structure or ground state is in some doubt; see the notes after the results.", "structure": {"cell": {"a": 8.091, "b": 8.374, "c": 8.442, "alpha": 116.62, "beta": 92.53, "gamma": 118.36}, "sites": [["Cu", "1a", 0, 0, 0], ["Cu", "1a", 0.4871, 0.9861, 0.4922], ["Mn", "1a", 0.3528, 0.2827, 0.6409], ["Mn", "1a", 0.6269, 0.6964, 0.3363], ["Mn", "1a", 0.8476, 0.2744, 0.1329], ["V", "1a", 0.1303, 0.7022, 0.8436], ["P", "1a", 0.0267, 0.7677, 0.2334], ["P", "1a", 0.2445, 0.5097, 0.4578], ["P", "1a", 0.434, 0.1977, 0.95], ["P", "1a", 0.5521, 0.785, 0.0284], ["P", "1a", 0.7303, 0.4599, 0.5106], ["P", "1a", 0.9497, 0.206, 0.7462], ["O", "1a", 0.0195, 0.438, 0.8219], ["O", "1a", 0.0509, 0.8129, 0.0705], ["O", "1a", 0.0905, 0.3469, 0.2579], ["O", "1a", 0.1034, 0.1624, 0.6809], ["O", "1a", 0.1773, 0.6243, 0.6083], ["O", "1a", 0.2246, 0.0037, 0.9139], ["O", "1a", 0.2253, 0.9144, 0.39], ["O", "1a", 0.2972, 0.3761, 0.4948], ["O", "1a", 0.3826, 0.8064, 0.9723], ["O", "1a", 0.4184, 0.6912, 0.447], ["O", "1a", 0.4391, 0.1782, 0.7597], ["O", "1a", 0.4549, 0.397, 0.0979], ["O", "1a", 0.5357, 0.5897, 0.8777], ["O", "1a", 0.5428, 0.803, 0.2165], ["O", "1a", 0.5582, 0.2804, 0.5237], ["O", "1a", 0.5936, 0.1619, 0.9973], ["O", "1a", 0.6815, 0.5961, 0.4756], ["O", "1a", 0.7499, 0.0547, 0.5901], ["O", "1a", 0.7608, 0.9833, 0.0688], ["O", "1a", 0.7978, 0.3433, 0.3595], ["O", "1a", 0.8762, 0.8159, 0.3007], ["O", "1a", 0.8881, 0.619, 0.7082], ["O", "1a", 0.9312, 0.1664, 0.9127], ["O", "1a", 0.9499, 0.5314, 0.1499]], "relaxed_in": "r²SCAN+U (U = 1.7 eV on Mn and 1 eV on V)", "starting_structure": "a calculated one from the Materials Project"}, "values": {"band_gap_eV": 2.36, "gap_type": "between opposite spins", "valence_top_at": "zone-boundary point k = (0.5, −0.5, 0)", "conduction_bottom_at": "zone-boundary point k = (0, 0.5, 0)", "least_direct_gap_eV": 2.41, "least_direct_gap_at": "zone-boundary point k = (0, 0.5, 0)", "sizes_of_the_largest_moments_within_atomic_spheres_μB": {"Mn": 3.28, "Cu": 0.81, "V": 0.78}}, "ground_state": {"method": "r²SCAN+U", "program": "dft", "energy_above_hull_meV_per_atom": 62, "band_gap_eV": 0.46, "magnetic_order": "ferrimagnetic", "kind_of_order_is_decided_in_this_method": false}, "notes_on_the_results": {"notes": ["The valence top is in the minority spin, and the conduction bottom in the other.", "The remaining notes are on the crystal's structure and ground state.", "The crystal's relaxation began in space group R3 with 36 atoms in the primitive cell, and didn't keep that symmetry.", "The magnetic order is undecided, since the lowest states are too close to rank with confidence."]}, "run_times": {"this_property": ["HSE06 single point with band energies (36 atoms, 3×3×3 k-mesh, bands at 8 k-points, spin-polarised): 2.1 min on 32 vCPUs (AMD EPYC)."]}}